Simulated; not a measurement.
{"formula": "CdZnTe2", "space_group": "P3m1", "property": "shifts of the vibrations at Γ with pressure", "method": {"name": "harmonic modes at Γ, from force constants by displacements in r²SCAN+rVV10, in cells with 2% less and more volume, with the shape and atoms relaxed", "program": "The DFT code, with our own scripts for the modes and their slopes", "known_error": "In our tests on 14 insulators without moments, half of 62 measured slopes, all under 10 cm⁻¹ per GPa, were met within 0.4, and nine in ten within 1.1."}, "notes": ["A Grüneisen parameter is −d ln ν/d ln V, and a slope is that times the frequency over the bulk modulus, both at zero pressure and 0 K.", "Under 50 cm⁻¹ neither a Grüneisen parameter nor a slope counts as a value, since a small error in the forces can change them much.", "In our tests, two codes' Grüneisen parameters differed by up to 0.15 for lines above 170 cm⁻¹, and mostly by up to 0.4 for those from 90 to 150, and none under 90 was compared. For a line near 90 cm⁻¹ that pressure softens fast, they were −5.9 and −4.4.", "Polar modes are taken at their transverse frequencies.", "The values leave out spin–orbit coupling.", "The remaining notes are on the crystal's structure and ground state.", "The gap in r²SCAN+rVV10 is typically 20 to 30% too narrow, by our tests.", "With spin–orbit coupling a gap in r²SCAN+rVV10 is usually too narrow, so it needn't be nearer the real one than the gap without."], "structure": {"cell": {"a": 4.434, "c": 7.355}, "sites": [["Cd", "1a", 0, 0, 0], ["Zn", "1b", "1/3", "2/3", 0.4924], ["Te", "1a", 0, 0, 0.3819], ["Te", "1b", "1/3", "2/3", 0.8508]], "relaxed_in": "r²SCAN+rVV10", "starting_structure": "a calculated one from the Alexandria database"}, "values": {"highest_mode_slope_cm-1_per_GPa": 6.0, "highest_mode_gruneisen_parameter": 1.57, "least_gruneisen_parameter_of_modes_from_50_cm-1": 0.9, "modes": [{"frequency_cm-1": 32, "symmetry": "E", "allowed_in": "Raman and infrared", "gruneisen_parameter": null, "slope_cm-1_per_GPa": null, "kinetic_energy_and_motion": "Te 55%, Cd 24%, Zn 21%"}, {"frequency_cm-1": 125, "symmetry": "A1", "allowed_in": "Raman and infrared", "gruneisen_parameter": 0.9, "slope_cm-1_per_GPa": 2.4, "kinetic_energy_and_motion": "Te 56%, Cd 29%, Zn 16%"}, {"frequency_cm-1": 150, "symmetry": "E", "allowed_in": "Raman and infrared", "gruneisen_parameter": 1.5, "slope_cm-1_per_GPa": 4.8, "kinetic_energy_and_motion": "Te 51%, Cd 48%; stretches Cd–Te"}, {"frequency_cm-1": 152, "symmetry": "A1", "allowed_in": "Raman and infrared", "gruneisen_parameter": 1.9, "slope_cm-1_per_GPa": 6.2, "kinetic_energy_and_motion": "Te 54%, Cd 45%; stretches Cd–Te"}, {"frequency_cm-1": 160, "symmetry": "E", "allowed_in": "Raman and infrared", "gruneisen_parameter": 2.2, "slope_cm-1_per_GPa": 7.8, "kinetic_energy_and_motion": "Zn 63%, Te 35%; stretches Zn–Te"}, {"frequency_cm-1": 175, "symmetry": "A1", "allowed_in": "Raman and infrared", "gruneisen_parameter": 1.57, "slope_cm-1_per_GPa": 6.0, "kinetic_energy_and_motion": "Zn 69%, Te 31%; stretches Zn–Te"}], "bulk_modulus_GPa": 46, "percent_change_of_axes_for_1_percent_of_volume": {"a": 0.36, "c": 0.27}}, "ground_state": {"method": "r²SCAN+rVV10", "program": "dft", "energy_above_hull_meV_per_atom": 25, "magnetic_order": "none"}, "notes_on_the_results": {"notes": ["A separate calculation of its harmonic spectrum, by frozen waves, found no imaginary mode at its own wavevectors.", "The remaining notes are on the crystal's structure and ground state.", "Another structure of this formula, one from the Materials Project in space group I-42d, lies 22 meV per atom below the crystal."]}, "run_times": {"this_property": ["r²SCAN+rVV10 relaxation in a fixed cell, 5 runs (4 atoms, 375 k-points): from 9 s (1 step) to 19 s (4 steps) on 4 vCPUs (AMD EPYC), summing to 76 s.", "r²SCAN+rVV10 finite-difference Γ-point phonons with their ground state, 4 runs (4 atoms): from 23 s (240 k-points) to 46 s (847 k-points) on 16 vCPUs (AMD EPYC), summing to 2.7 min.", "Together these used 48 vCPU-minutes."]}}